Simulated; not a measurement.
{"formula": "Mn3Co2RhAs3", "space_group": "Amm2", "property": "relaxed structure and formation energy", "method": {"name": "r²SCAN", "program": "dft", "known_error": "On magnetic metals in our tests, it missed measured formation enthalpies by 0.08 eV per atom and volumes by 2% on average. Its competing phases and elements may have used any of our builds. Put on one zero, their energies agreed within 0.13 meV per atom in nine of ten, but about one magnetic run in fifty ended in another state."}, "notes": ["A learned potential took the relaxation's first steps, and DFT finished it. No distortion of lower symmetry was looked for, except any that an order of spins or orbitals brings, so the crystal may be unstable against one.", "The hull is built from a list of measured and predicted phases of these elements, in the same method. Most of those were relaxed by a learned potential and then loosely by DFT, which in a few left the potential's cell as it was.", "In our tests the cohesive energies of 22 transition metals missed by 0.4 eV per atom on average, and a compound carries its elements' errors in proportion.", "The states at the Fermi level are averaged over about 0.1 eV.", "A label such as Mn1 counts that element's sites, in the structure's order.", "Our list of phases has no other structure of this formula, so none was compared.", "The relaxed crystal is itself among the listed phases, one from the Materials Project.", "r²SCAN puts the magnetic metals Cr, Fe and Co too low in energy beside many of their compounds, so one that has been made can seem unstable, most of all where that element is among its competing phases. In our tests, the formation energies of CoSb, Co₂P, Zr₂Co, HfCo₂, FeGe, FeSi and Cr₃Si lay about 0.1 to 0.2 eV per atom above measured ones, but those of Pt's alloys with Cr or Fe (CrPt₃, FePt, FePt₃ and Fe₃Pt) lay about as far below.", "r²SCAN can give a metal moments that are too large, or that the real one lacks, and can choose the wrong order.", "r²SCAN's large moments on Mn made several metals' volumes over 5% too large in our tests."], "structure": {"cell": {"a": 3.645, "b": 10.77, "c": 6.345}, "sites": [["Mn", "2a", 0, 0, 0], ["Mn", "4d", 0, 0.2023, 0.3784], ["Co", "4e", 0.5, 0.1296, 0.7181], ["Rh", "2b", 0.5, 0, 0.3315], ["As", "2a", 0, 0, 0.6096], ["As", "4e", 0.5, 0.1713, 0.0775]], "relaxed_in": "r²SCAN", "before_relaxation": {"source": "a calculated one from the Materials Project", "space_group": "Amm2", "cell": {"a": 3.629, "b": 10.678, "c": 6.316}, "sites": [["Mn", "2a", 0, 0, 0], ["Mn", "4d", 0, 0.2067, 0.3882], ["Co", "4e", 0.5, 0.1278, 0.7239], ["Rh", "2b", 0.5, 0, 0.3377], ["As", "2a", 0, 0, 0.6102], ["As", "4e", 0.5, 0.1715, 0.0849]]}}, "values": {"formation_energy_eV_per_atom": -0.362, "energy_above_hull_meV_per_atom": 32, "cohesive_energy_eV_per_atom": 4.05, "band_gap_eV": 0.0, "states_at_fermi_level_per_eV_per_atom": 0.36, "unenhanced_sommerfeld_coefficient_mJ_per_K2_per_mol_of_atoms": 0.86, "density_g_per_cm3": 8.14, "volume_Å3_per_atom": 13.84, "magnetic_order": "ferrimagnetic", "kind_of_order_is_decided_in_this_method": true, "net_moment_μB_per_formula_unit": 9.76, "dimensions_of_bonding": 3, "is_polar": true, "nearest_neighbours_Å": {"Co–As": 2.32, "Rh–As": 2.45, "Mn–As": 2.48}, "neighbours": {"Mn1": "5 As (1 at 2.48 and 4 at 2.64 Å), 2 Rh at 2.78 Å and 4 Co at 2.91 Å", "Mn2": "5 As (2 at 2.60, 1 at 2.63 and 2 at 2.66 Å), 4 Co (2 at 2.76 and 2 at 2.93 Å) and 2 Rh at 2.86 Å", "Co": "4 As (2 at 2.32 and 2 at 2.40 Å), 6 Mn (2 at 2.76, 2 at 2.91 and 2 at 2.93 Å), 1 Co at 2.79 Å and 1 Rh at 2.82 Å [CoAs₄ tetrahedron, angles 99 to 115°]", "Rh": "4 As (2 at 2.45 and 2 at 2.54 Å), 6 Mn (2 at 2.78 and 4 at 2.86 Å) and 2 Co at 2.82 Å [RhAs₄ tetrahedron, angles 92 to 117°]", "As1": "4 Co at 2.40 Å, 3 Mn (1 at 2.48 and 2 at 2.63 Å) and 2 Rh at 2.54 Å [AsCo₄Mn₃Rh₂ tricapped trigonal prism]", "As2": "2 Co at 2.32 Å, 1 Rh at 2.45 Å and 6 Mn (2 at 2.60, 2 at 2.64 and 2 at 2.66 Å) [AsCo₂RhMn₆ tricapped trigonal prism]"}, "shortest_distances_of_other_pairs_Å": {"Mn–Mn": 3.24, "Rh–Rh": 3.65}, "lowest_mixture_of_other_formulas": [{"formula": "MnCoAs", "space_group": "P4/nmm", "share_of_atoms": 0.667, "formation_energy_eV_per_atom": -0.332, "structure_is_by_analogy": true}, {"formula": "MnRhAs", "space_group": "P-62m", "share_of_atoms": 0.333, "formation_energy_eV_per_atom": -0.518, "structure_is_from": "the Materials Project"}], "energy_above_that_mixture_meV_per_atom": 32}, "notes_on_the_results": {"notes": ["Through its 5 As, each Mn shares edges with 6 Mn, 4 Co and 2 Rh, and corners with 10 Mn (Mn–As–Mn 112 to 140°), 4 Co and 2 Rh. Through its 4 As, Co shares edges with 6 Mn, 1 Co and 1 Rh, and corners with 6 Mn, 6 Co (Co–As–Co 99 to 147°) and 4 Rh. Through its 4 As, Rh shares edges with 6 Mn and 2 Co, and corners with 6 Mn, 8 Co and 2 Rh (Rh–As–Rh 92°).", "The formation energy is relative to antiferromagnetic δ-Mn (lower in r²SCAN than its usual form), ferromagnetic fcc Co (lower in r²SCAN than its usual form), fcc Rh and black As (not its usual form)."]}, "run_times": {"relaxation_and_ground_state": ["r²SCAN single point, 7 runs (spin-polarised): from 19 s (9 atoms, 80 k-points) to 50 s (9 atoms, 336 k-points, light settings) on 4 vCPUs, summing to 4.2 min.", "r²SCAN relaxation (9 atoms, 300 k-points, spin-polarised, 8 steps): 27 min on 4 vCPUs (AMD EPYC 7R43).", "r²SCAN single point, 15 runs (spin-polarised): from 53 s (18 atoms, 168 k-points, light settings) to 4.6 min (18 atoms, 180 k-points, light settings) on 4 vCPUs, summing to 26 min.", "r²SCAN single point (18 atoms, 360 k-points, spin-polarised): 36 s on 16 vCPUs (AMD EPYC).", "r²SCAN relaxation, 4 runs (spin-polarised): from 57 s (9 atoms, 300 k-points, 6 steps) to 7.0 min (18 atoms, 144 k-points, 8 steps) on 4 vCPUs, summing to 16 min.", "r²SCAN single point with band energies (9 atoms, 720 k-points, bands at 289 k-points, spin-polarised): 2.9 min on 4 vCPUs (Intel Xeon 6975P-C).", "Together these used 5.2 vCPU-hours."]}}